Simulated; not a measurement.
{"formula": "Y5Ru3", "space_group": "C2/m", "property": "orbital make-up of the electronic states", "method": {"name": "r²SCAN, with Löwdin's projections of the states", "program": "our DFT code", "known_error": "In our tests on 61 crystals, our DFT code and VASP agreed within 0.05 eV on a centre and 1 point on a share nine times in ten, but another choice of orbitals often changes a share by 10 to 60% of itself, and typically moves a centre by 0.1 eV, or by 0.3 for an early metal's d and 0.7 for a metal's p."}, "notes": ["Our DFT code projects the states on free atoms' orbitals, made orthogonal by Löwdin's method, and our own script averages over energy, so counts and shares are approximate.", "A shell's centre is the mean energy of the middle 80% of its filled states, over all its element's atoms, and its marks are the means around their 10% and 90% points. Its count includes its share of the bonds, so a formally empty shell has one too.", "Energies are from the Fermi level, and states are counted down to −12 eV, or −17 for Y 4d. A shell may have gaps between its marks, so its centre is a mean and needn't be a level. Weight in a distant band can pull a mark far out, and the centre too.", "Densities of states are of both spins, and are converged to about 5%, except beside narrow peaks and in dips. Those at the Fermi level are averaged over about 0.1 eV, so beside a steep edge they take in its tail.", "The rest of the states lies in shells that aren't named, such as most elements' outer s, or in no orbital, as between the atoms. Most metals' empty p shells aren't projected on, so their neighbours' counts and shares take in part of that weight.", "The d shell of Y is wide enough to take in part of the neighbours' states, so its weight in the filled states and at the Fermi level can be too high."], "caution": "The crystal's structure or ground state is in some doubt; see the notes after the results.", "values": {"filled_shells": {"Y 4d": {"electrons_per_atom": 1.9, "centre_eV": -1.85, "lower_mark_eV": -3.0, "upper_mark_eV": -0.5}, "Ru 4d": {"electrons_per_atom": 7.6, "centre_eV": -1.8, "lower_mark_eV": -2.9, "upper_mark_eV": -0.8}}, "states_at_the_fermi_level_per_eV_per_atom": 0.57, "mean_states_per_eV_per_atom_in_ranges_from_the_fermi_level": {"−1.5 to 0 eV": 1.12, "−0.3 to 0 eV": 0.47, "0 to 0.3 eV": 0.67, "0 to 1.5 eV": 0.84}, "shares_at_the_fermi_level_percent": {"Y 4d": 49, "Ru 4d": 30, "the rest": 21}, "states_at_the_fermi_level_per_eV_per_atom_of_its_element": {"Y 4d": 0.44, "Ru 4d": 0.46}}, "structure": {"cell": {"a": 6.425, "b": 16.268, "c": 7.417, "beta": 100.61}, "sites": [["Y", "4i", 0.2414, 0, 0.4569], ["Y", "8j", 0.1775, 0.3084, 0.7014], ["Y", "8j", 0.2156, 0.1126, 0.8624], ["Ru", "4g", 0, 0.2481, 0], ["Ru", "4h", 0, 0.1506, 0.5], ["Ru", "4i", 0.451, 0, 0.1591]], "relaxed_in": "r²SCAN", "starting_structure": "a calculated one from the Alexandria database"}, "ground_state": {"method": "r²SCAN", "program": "our DFT code", "energy_above_hull_meV_per_atom": 43, "magnetic_order": "none"}, "notes_on_the_results": {"notes": ["Within 1.5 eV of the Fermi level the density of states, per eV and atom and averaged over about 0.1 eV, is highest (2.04) at −1.45 eV. Within 1.5 eV of the Fermi level it is lowest (0.45) at −0.15 eV.", "The remaining notes are on the crystal's structure and ground state.", "Another structure of this formula, one built by analogy with a form of Sc₅Ru₃, in space group P6_3/mcm, lies 7 meV per atom below the crystal."]}, "run_times": {"this_property": ["Our DFT code, r²SCAN single point with density of states (16 atoms, 180 k-points, 1,089-point k-mesh for the density of states): 2.3 min on 16 vCPUs (Intel Xeon)."]}}